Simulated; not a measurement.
{"formula": "Tl2NpCl4F2", "space_group": "C2/m", "property": "band gap", "method": {"name": "HSE06, without phonons or spin–orbit coupling", "program": "dft", "known_error": "We have no test on such magnets, and in our tests on four magnetic dioxides of actinides HSE06 missed the measured gap by 0.3 eV on average."}, "notes": ["Spin–orbit coupling, which is left out, splits a partly filled f shell, and may change this gap markedly.", "Coordinates of k are in the reciprocal axes of the conventional cell.", "The remaining notes are on the crystal's structure and ground state.", "A partly filled 5f shell has several states in r²SCAN, and a calculation can end in one that is up to 0.1 eV per atom above the lowest, with another gap and another ranking of the magnetic orders.", "The ground state's moments on neptunium are the spins alone, without the orbital moments that spin–orbit coupling brings. The real moments on neptunium, and their order, may be quite different, or they may vanish.", "r²SCAN puts the filled 5f levels of neptunium too high and the empty ones too low, so the real gap may be much wider than r²SCAN's, as it was by 1.5 to 2 eV in our tests of three dioxides.", "r²SCAN+rVV10 can choose the wrong magnetic order, or give one to a crystal that really has none."], "caution": "The crystal's structure or ground state is in some doubt; see the notes after the results.", "structure": {"cell": {"a": 11.213, "b": 7.406, "c": 5.5, "beta": 99.08}, "sites": [["Tl", "4i", 0.3343, 0, 0.685], ["Np", "2a", 0, 0, 0], ["Cl", "8j", 0.1098, 0.2578, 0.7862], ["F", "4i", 0.1441, 0, 0.2915]], "relaxed_in": "r²SCAN+rVV10", "starting_structure": "a calculated one from the Alexandria database"}, "values": {"band_gap_eV": 3.54, "gap_type": "direct", "valence_top_at": "zone-boundary point k = (0.5, 0.5, −0.5)", "conduction_bottom_at": "zone-boundary point k = (0.5, 0.5, −0.5)", "least_direct_gap_eV": 3.54, "band_gap_with_spin_orbit_eV": null}, "ground_state": {"method": "r²SCAN+rVV10", "program": "dft", "energy_above_hull_meV_per_atom": 30, "band_gap_eV": 1.79, "band_gap_with_spin_orbit_eV": 1.62, "magnetic_order": "ferromagnetic", "kind_of_order_is_decided_in_this_method": false}, "notes_on_the_results": {"notes": ["Both edges belong to the majority spin.", "HSE06 with spin–orbit coupling isn't set up here for magnets. The change that the coupling makes in r²SCAN+rVV10 would leave a gap of 3.37 eV, but what it does to this partly filled shell there needn't hold in HSE06.", "The remaining notes are on the crystal's structure and ground state.", "The magnetic order is undecided, since the lowest states are too close to rank with confidence.", "The gap depends on the order: in r²SCAN+rVV10 and on the same k-points, another state, with opposed spins and no net moment, has a gap that is 0.08 eV wider."]}, "run_times": {"this_property": ["HSE06 single point with band energies, 2 runs (9 atoms, 36 k-points, bands at 5 k-points, spin-polarised): 3.4 to 3.6 min each on 16 vCPUs.", "PBEsol+U single point, 3 runs (9 atoms, 12 k-points, spin-polarised): 11 to 42 s each on 4 vCPUs (Intel Xeon), summing to 86 s.", "PBEsol+U search for the lowest filling of the orbitals (9 atoms, 12 k-points, spin-polarised, light settings): 1.8 min on 4 vCPUs (Intel Xeon).", "Together these used 2.1 vCPU-hours."]}}